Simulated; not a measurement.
{"molecule": "tBuF", "what": "How tert-butyl fluoride ionises, takes up an electron and breaks into ions, in the gas", "formula": "C4H9F", "smiles": "CC(C)(C)F", "about": "Each species is calculated as one molecule in vacuum, in its lowest form found. Molecules are chosen to fill series, and some have never been made.", "series": ["The ions of tert-butyl halides, in the gas", "Ions by the loss of all but tBu from tert-butyl halides, in the gas", "Ions by the loss of CH3 from tert-butyl halides, in the gas", "Ions by the loss of H from tert-butyl halides, in the gas"], "method": {"program": "PySCF 2.15.1, with density fitting. Our own code converges most of its orbitals, by direct minimisation, moves the atoms, and does some of its sums in a faster order.", "structures": "Relaxed in ωB97X-D3(BJ) and def2-TZVP (def2-SVP on C and H past 12 atoms), with core potentials beyond Kr, and with diffuse s and p functions for an anion. Differences of its forces gave the harmonic vibrations. Hirshfeld's charges and spins rest on spherical, spin-restricted Hartree–Fock atoms in their ground configurations, with fractional fillings.", "search": "A neutral's shapes, conformers and spins were searched with the learned potential OrbMol-v2, and then with DFT. Each ion was relaxed in its likely spins, first in def2-SVP, from the neutral's structure, from forms that the potential proposed and, with up to 8 atoms, from stretched and bent ones. It's the lowest form that any start reached, even if its bonds changed. Other isomers weren't searched for, and may lie lower.", "energies": "Differences of single points on those structures, with all electrons and scalar relativity (X2C), in x2c-TZVPPall with diffuse s, p and d functions (on H, x2c-TZVPall with a diffuse s). Each electronic state is the lowest found in ωB97X-D3(BJ), and the other methods start from it. Open shells are unrestricted, and so is a singlet where that was found to lower it. The main method is ωB97M-V, whose VV10 term is added after convergence, and B2GP-PLYP is a double hybrid. Each species has the spin that is lowest in ωB97M-V, unless all three other functionals put another lower. PBE0, and r²SCAN more so, tend to spread a hole or an extra electron too widely, which makes such ions too stable. An anion counts only if it holds its electron, in ωB97M-V and at its own structure, since the energy of one that doesn't depends on the basis.", "CCSD(T)": "On BHandHLYP's determinant of the same state, in x2c-QZVPPall with diffuse s to f functions (on H, x2c-TZVPPall with diffuse s and p). The empty orbitals are cut to the natural ones with fillings over about 10⁻⁴, and MP2 adds the rest. The valence is correlated, with the outer core of groups 1 to 12 and the filled d shell of groups 13 and 14. It isn't extrapolated to a complete basis.", "shared_terms": "Every method's value includes the same spin–orbit shift, from two-component X2C with Boettger's screening, in a split-valence basis, with 30% exact and 70% non-collinear Slater exchange, whose spin part is scaled where a transition metal's spin would otherwise change. In tests that scaling itself lowered a state by up to 0.14 eV (2% of an ionisation energy), and which states had it isn't recorded. The shift can also miss much of a degenerate level's lowering, which matters most in small radicals of heavy metals. Adiabatic values and thresholds are for 0 K, with the same unscaled zero-point energies. Vertical ones have none. An affinity is positive where the anion lies below the neutral.", "neutrals_whose_search_was_refined_in_PBE0-D3(BJ)_in_dft": ["tBu", "CH3"]}, "checks_against_measurements": ["On 58 measured vertical ionisation energies of main-group molecules (all closed-shell, and mostly halides, hydrides and organics), ωB97M-V is off by a mean of 0.14 eV (1.3%), which passes the limit of 3% that was set beforehand, as do its trends. Its mean signed error is -0.7%, and its largest is 0.64 eV. Its differences between related molecules are 8% off, and 123 of the 123 that are clearly not zero have the right sign. The other methods' mean errors are PBE0-D3(BJ) 2.6% on 58, r²SCAN-D4 3.9% on 58, B2GP-PLYP-D3(BJ) 1.5% on 58, CCSD(T) 0.8% on 57.", "On 34 measured adiabatic ionisation energies of main-group molecules (mostly small hydrides, halides and alkyls, and none of Ga, In, Sn or Zn), ωB97M-V is off by a mean of 0.16 eV (1.6%), which passes the limit of 3% that was set beforehand, as do its trends. Its mean signed error is -1.5%, and its largest is 0.49 eV. Its differences between related molecules are 6% off, and 62 of the 63 that are clearly not zero have the right sign. The other methods' mean errors are PBE0-D3(BJ) 2.0% on 52, r²SCAN-D4 2.6% on 52, B2GP-PLYP-D3(BJ) 1.4% on 52, CCSD(T) 0.7% on 52. Cases that ωB97M-V was probably fitted to don't count for it.", "On 16 measured thresholds of dissociative ionisation (of halomethanes, three hydrides and three carbonyls), ωB97M-V is off by a mean of 0.25 eV (2.1%), which passes the limit of 3% that was set beforehand, as do its trends. Its mean signed error is -2.1%, and its largest is 0.86 eV. Its differences between related molecules are 8% off, and 20 of the 21 that are clearly not zero have the right sign. The other methods' mean errors are PBE0-D3(BJ) 0.8% on 16, r²SCAN-D4 2.1% on 16, B2GP-PLYP-D3(BJ) 4.0% on 16, CCSD(T) 1.0% on 14.", "Vertical affinities and the other thresholds have no check of their own."], "check_of_the_search": "120 of these molecules, of up to 25 atoms, were drawn at random and calculated again from other starts, with twice the search. Of 63 main-group ones, 59 kept their ionisation energies and adiabatic affinity within 0.05 eV (about 0.5% of an ionisation energy), and in 1 a value changed by over 0.2 eV or only one search found the ion. Of 57 with a transition metal, 54 kept their ionisation energies and adiabatic affinity within 0.05 eV (about 0.5% of an ionisation energy), and in none a value changed by over 0.2 eV or only one search found the ion.", "check_in_a_second_code": "Psi4 1.11 repeated ωB97M-V's single points for 56 small molecules drawn at random, from its own first guess and with no search for the electronic state. Of 99 adiabatic ionisation energies and affinities, 88 agree within 0.02 eV (about 0.2% of an ionisation energy, or 1% of an affinity), and 9 differ by over 0.1 eV. In 8 of those Psi4's total energies are the higher, as they would be if it stopped in a higher state. The median difference is 0.3 meV. ", "ionisation": {"vertical_ionisation_energy": {"eV": {"ωB97M-V": 11.46, "PBE0-D3(BJ)": 11.25, "r²SCAN-D4": 11.0, "B2GP-PLYP-D3(BJ)": 11.54, "CCSD(T)": 11.76}, "agreement": "They agree on its sign, and span 0.76 eV (7% of ωB97M-V's).", "of_which_eV": {"spin–orbit": -0.01}}, "adiabatic_ionisation_energy": {"eV": {"ωB97M-V": 10.38, "PBE0-D3(BJ)": 10.25, "r²SCAN-D4": 10.06, "B2GP-PLYP-D3(BJ)": 10.41, "CCSD(T)": 10.58}, "agreement": "They agree on its sign, and span 0.52 eV (5% of ωB97M-V's).", "of_which_eV": {"zero-point": -0.12, "spin–orbit": 0.0}}, "the_ion's_relaxation_from_the_neutral's_structure_in_ωB97M-V_eV": -0.97, "the_orbital_that_is_emptied_in_ωB97M-V": {"percent_on": {"C 2p": 58, "F 2p": 25, "H 1s": 13}, "rms_radius_Å": 1.7, "without_that_electron_it_is_a": "doublet"}}, "attachment": {"notes": ["At the neutral's structure, tBuF⁻ isn't bound in these calculations, so no vertical affinity is given.", "No form of tBuF⁻ was found that holds its electron and lies less than 1 eV above tBuF, in ωB97X-D3(BJ) and without zero-point energy."]}, "breaking": {"a_threshold_is": "The least energy that an electron has to bring, for two parts at rest in their lowest forms. An ion can appear later than that, since no barrier or rate of breaking is calculated, and attachment happens only at the molecule's resonances, which aren't calculated either. A negative threshold means that the step gives out energy. To break a bond into neutrals or an ion pair, an electron usually has to excite the molecule first, which can take several eV more than the energy given. Only the breaks that are listed were calculated, and another, such as one within a ligand or the loss of H2 or HX, may need less.", "breaks": [{"parts": [{"species": "tBu", "name": "tert-butyl radical", "spins": {"tBu": "doublet", "tBu⁺": "singlet", "tBu⁻": "singlet"}, "in_ωB97M-V_eV": {"adiabatic ionisation energy": 6.61, "adiabatic electron affinity": -0.14}}, {"species": "F", "name": "fluorine atom", "spins": {"F": "doublet", "F⁺": "triplet", "F⁻": "singlet"}, "in_ωB97M-V_eV": {"adiabatic ionisation energy": 17.43, "adiabatic electron affinity": 3.34}}], "thresholds": [{"bond dissociation energy at 0 K": "tBuF → tBu + F", "eV": {"ωB97M-V": 4.98, "PBE0-D3(BJ)": 4.75, "r²SCAN-D4": 4.75, "B2GP-PLYP-D3(BJ)": 4.86, "CCSD(T)": 4.98}, "agreement": "They agree on its sign, and span 0.23 eV (5% of ωB97M-V's).", "of_which_eV": {"zero-point": -0.19, "spin–orbit": 0.0}}, {"dissociative ionisation": "e⁻ + tBuF → tBu⁺ + F + 2 e⁻", "eV": {"ωB97M-V": 11.59, "PBE0-D3(BJ)": 11.49, "r²SCAN-D4": 11.53, "B2GP-PLYP-D3(BJ)": 11.58, "CCSD(T)": 11.78}, "agreement": "They agree on its sign, and span 0.29 eV (3% of ωB97M-V's).", "of_which_eV": {"zero-point": -0.18, "spin–orbit": 0.0}, "dissociation_energy_of_tBuF⁺_into_these_in_ωB97M-V_eV": 1.21}, {"dissociative ionisation": "e⁻ + tBuF → tBu + F⁺ + 2 e⁻", "eV": {"ωB97M-V": 22.41, "PBE0-D3(BJ)": 22.18, "r²SCAN-D4": 22.27, "B2GP-PLYP-D3(BJ)": 22.23, "CCSD(T)": 22.3}, "agreement": "They agree on its sign, and span 0.23 eV (1% of ωB97M-V's).", "of_which_eV": {"zero-point": -0.19, "spin–orbit": 0.0}, "dissociation_energy_of_tBuF⁺_into_these_in_ωB97M-V_eV": 12.03}, {"dissociative attachment": "e⁻ + tBuF → tBu⁻ + F", "eV": {"ωB97M-V": 5.12, "PBE0-D3(BJ)": 4.99, "r²SCAN-D4": 4.98, "B2GP-PLYP-D3(BJ)": 5.01, "CCSD(T)": 4.99}, "agreement": "They agree on its sign, and span 0.14 eV (3% of ωB97M-V's).", "of_which_eV": {"zero-point": -0.26, "spin–orbit": 0.0}}, {"dissociative attachment": "e⁻ + tBuF → tBu + F⁻", "eV": {"ωB97M-V": 1.64, "PBE0-D3(BJ)": 1.53, "r²SCAN-D4": 1.46, "B2GP-PLYP-D3(BJ)": 1.51, "CCSD(T)": 1.63}, "agreement": "They agree on its sign, and span 0.18 eV (11% of ωB97M-V's).", "of_which_eV": {"zero-point": -0.19, "spin–orbit": 0.0}}, {"ion pair": "e⁻ + tBuF → tBu⁺ + F⁻ + e⁻", "eV": {"ωB97M-V": 8.26, "PBE0-D3(BJ)": 8.28, "r²SCAN-D4": 8.24, "B2GP-PLYP-D3(BJ)": 8.22, "CCSD(T)": 8.44}, "agreement": "They agree on its sign, and span 0.22 eV (3% of ωB97M-V's).", "of_which_eV": {"zero-point": -0.18, "spin–orbit": 0.0}}]}, {"parts": [{"species": "CH3CFCH3", "spins": {"CH3CFCH3": "doublet", "CH3CFCH3⁺": "singlet", "CH3CFCH3⁻": "singlet"}, "in_ωB97M-V_eV": {"adiabatic ionisation energy": 6.97, "adiabatic electron affinity": 0.16}}, {"species": "CH3", "name": "methyl radical", "spins": {"CH3": "doublet", "CH3⁺": "singlet", "CH3⁻": "singlet"}, "in_ωB97M-V_eV": {"adiabatic ionisation energy": 9.74, "adiabatic electron affinity": 0.05}}], "thresholds": [{"bond dissociation energy at 0 K": "tBuF → CH3CFCH3 + CH3", "eV": {"ωB97M-V": 3.83, "PBE0-D3(BJ)": 3.63, "r²SCAN-D4": 3.41, "B2GP-PLYP-D3(BJ)": 3.7, "CCSD(T)": 3.85}, "agreement": "They agree on its sign, and span 0.44 eV (11% of ωB97M-V's).", "of_which_eV": {"zero-point": -0.32, "spin–orbit": 0.0}}, {"dissociative ionisation": "e⁻ + tBuF → CH3CFCH3⁺ + CH3 + 2 e⁻", "eV": {"ωB97M-V": 10.8, "PBE0-D3(BJ)": 10.74, "r²SCAN-D4": 10.54, "B2GP-PLYP-D3(BJ)": 10.79, "CCSD(T)": 10.99}, "agreement": "They agree on its sign, and span 0.45 eV (4% of ωB97M-V's).", "of_which_eV": {"zero-point": -0.31, "spin–orbit": 0.0}, "dissociation_energy_of_tBuF⁺_into_these_in_ωB97M-V_eV": 0.42}, {"dissociative ionisation": "e⁻ + tBuF → CH3CFCH3 + CH3⁺ + 2 e⁻", "eV": {"ωB97M-V": 13.56, "PBE0-D3(BJ)": 13.62, "r²SCAN-D4": 13.56, "B2GP-PLYP-D3(BJ)": 13.48, "CCSD(T)": 13.66}, "agreement": "They agree on its sign, and span 0.18 eV (1% of ωB97M-V's).", "of_which_eV": {"zero-point": -0.28, "spin–orbit": 0.0}, "dissociation_energy_of_tBuF⁺_into_these_in_ωB97M-V_eV": 3.18}, {"dissociative attachment": "e⁻ + tBuF → CH3CFCH3⁻ + CH3", "eV": {"ωB97M-V": 3.67, "PBE0-D3(BJ)": 3.68, "r²SCAN-D4": 3.44, "B2GP-PLYP-D3(BJ)": 3.64, "CCSD(T)": 3.66}, "agreement": "They agree on its sign, and span 0.24 eV (7% of ωB97M-V's).", "of_which_eV": {"zero-point": -0.39, "spin–orbit": 0.0}}, {"dissociative attachment": "e⁻ + tBuF → CH3CFCH3 + CH3⁻", "eV": {"ωB97M-V": 3.78, "PBE0-D3(BJ)": 3.7, "r²SCAN-D4": 3.54, "B2GP-PLYP-D3(BJ)": 3.75, "CCSD(T)": 3.8}, "agreement": "They agree on its sign, and span 0.26 eV (7% of ωB97M-V's).", "of_which_eV": {"zero-point": -0.35, "spin–orbit": 0.0}}, {"ion pair": "e⁻ + tBuF → CH3CFCH3⁺ + CH3⁻ + e⁻", "eV": {"ωB97M-V": 10.75, "PBE0-D3(BJ)": 10.81, "r²SCAN-D4": 10.67, "B2GP-PLYP-D3(BJ)": 10.84, "CCSD(T)": 10.94}, "agreement": "They agree on its sign, and span 0.27 eV (3% of ωB97M-V's).", "of_which_eV": {"zero-point": -0.34, "spin–orbit": 0.0}}]}, {"parts": [{"species": "CH3CF(CH2)CH3", "spins": {"CH3CF(CH2)CH3": "doublet", "CH3CF(CH2)CH3⁺": "singlet", "CH3CF(CH2)CH3⁻": "singlet"}, "in_ωB97M-V_eV": {"adiabatic ionisation energy, to CH3CF(CH2)CH3⁺ (rearranged)": 6.83, "adiabatic electron affinity, to CH3CF(CH2)CH3⁻ (as loosely held pieces)": 1.86}, "notes": ["CH3CF(CH2)CH3⁺ has 1 stretched or broken C–C bond (2.42 Å) and 1 new C–C contact at a bonding distance (1.57 Å).", "CH3CF(CH2)CH3⁻ has 1 stretched or broken C–F bond (3.38 Å). Without the long bond, its pieces are C4H8 (Hirshfeld charge -0.28) and F (Hirshfeld charge -0.71)."]}, {"species": "H", "name": "hydrogen atom", "spins": {"H": "doublet", "H⁺": "singlet", "H⁻": "singlet"}, "in_ωB97M-V_eV": {"adiabatic ionisation energy": 13.45, "adiabatic electron affinity": 0.76}}], "thresholds": [{"bond dissociation energy at 0 K": "tBuF → CH3CF(CH2)CH3 + H", "eV": {"ωB97M-V": 4.38, "PBE0-D3(BJ)": 4.23, "r²SCAN-D4": 4.16, "B2GP-PLYP-D3(BJ)": 4.3, "CCSD(T)": 4.4}, "agreement": "They agree on its sign, and span 0.24 eV (5% of ωB97M-V's).", "of_which_eV": {"zero-point": -0.4, "spin–orbit": 0.0}}, {"dissociative ionisation": "e⁻ + tBuF → CH3CF(CH2)CH3⁺ (rearranged) + H + 2 e⁻", "eV": {"ωB97M-V": 11.21, "PBE0-D3(BJ)": 11.1, "r²SCAN-D4": 11.11, "B2GP-PLYP-D3(BJ)": 11.21, "CCSD(T)": 11.41}, "agreement": "They agree on its sign, and span 0.31 eV (3% of ωB97M-V's).", "of_which_eV": {"zero-point": -0.32, "spin–orbit": 0.0}, "dissociation_energy_of_tBuF⁺_into_these_in_ωB97M-V_eV": 0.83}, {"dissociative ionisation": "e⁻ + tBuF → CH3CF(CH2)CH3 + H⁺ + 2 e⁻", "eV": {"ωB97M-V": 17.84, "PBE0-D3(BJ)": 17.87, "r²SCAN-D4": 17.76, "B2GP-PLYP-D3(BJ)": 17.88, "CCSD(T)": 18.0}, "agreement": "They agree on its sign, and span 0.24 eV (1% of ωB97M-V's).", "of_which_eV": {"zero-point": -0.4, "spin–orbit": 0.0}, "dissociation_energy_of_tBuF⁺_into_these_in_ωB97M-V_eV": 7.45}, {"dissociative attachment": "e⁻ + tBuF → CH3CF(CH2)CH3⁻ (as loosely held pieces) + H", "eV": {"ωB97M-V": 2.53, "PBE0-D3(BJ)": 2.52, "r²SCAN-D4": 2.49, "B2GP-PLYP-D3(BJ)": 2.4, "CCSD(T)": 2.48}, "agreement": "They agree on its sign, and span 0.13 eV (5% of ωB97M-V's).", "of_which_eV": {"zero-point": -0.43, "spin–orbit": 0.0}}, {"dissociative attachment": "e⁻ + tBuF → CH3CF(CH2)CH3 + H⁻", "eV": {"ωB97M-V": 3.62, "PBE0-D3(BJ)": 3.65, "r²SCAN-D4": 3.48, "B2GP-PLYP-D3(BJ)": 3.79, "CCSD(T)": 3.67}, "agreement": "They agree on its sign, and span 0.31 eV (9% of ωB97M-V's).", "of_which_eV": {"zero-point": -0.4, "spin–orbit": 0.0}}, {"ion pair": "e⁻ + tBuF → CH3CF(CH2)CH3⁺ (rearranged) + H⁻ + e⁻", "eV": {"ωB97M-V": 10.45, "PBE0-D3(BJ)": 10.52, "r²SCAN-D4": 10.43, "B2GP-PLYP-D3(BJ)": 10.71, "CCSD(T)": 10.69}, "agreement": "They agree on its sign, and span 0.28 eV (3% of ωB97M-V's).", "of_which_eV": {"zero-point": -0.32, "spin–orbit": 0.0}}]}], "notes": ["In ωB97M-V the lowest dissociative ionisation here is e⁻ + tBuF → CH3CFCH3⁺ + CH3 + 2 e⁻, at 10.80 eV. It's the lowest in the other methods too.", "In ωB97M-V the lowest dissociative attachment here is e⁻ + tBuF → tBu + F⁻, at 1.64 eV. It's the lowest in the other methods too."]}, "structures": [{"species": "tBuF", "spin": "singlet", "starts_relaxed": {"by the learned potential": 16, "by DFT": 1}, "in_ωB97X-D3(BJ)": {"parts": [{"part": "CH3", "count": 1, "distances_Å": {"C–H": [1.1, 1.1, 1.101]}, "Hirshfeld_charge_e": 0.02}, {"part": "C", "count": 1, "distances_Å": {"C–C": 1.524}, "Hirshfeld_charge_e": 0.07}, {"part": "CH3", "count": 2, "distances_Å": {"C–C": 1.524, "C–H": [1.1, 1.1, 1.101]}, "Hirshfeld_charge_e": 0.02}, {"part": "F", "count": 1, "distances_Å": {"C–F": 1.416}, "Hirshfeld_charge_e": -0.14}], "zero_point_energy_eV": 3.379, "atoms_Å": "C 0.000 0.000 0.000; C 0.327 -1.346 0.636; C -0.479 -2.482 0.019; C 1.823 -1.634 0.632; F -0.067 -1.260 1.994; H 0.283 0.001 -1.064; H -1.078 0.207 0.075; H 0.548 0.807 0.509; H -1.556 -2.272 0.094; H -0.269 -3.427 0.542; H -0.219 -2.605 -1.044; H 2.031 -2.579 1.155; H 2.369 -0.824 1.139; H 2.196 -1.715 -0.401"}}, {"species": "tBuF⁺", "spin": "doublet", "⟨S²⟩_in_ωB97M-V": 0.75, "starts_relaxed": {"by the learned potential": 32, "by DFT": 2}, "in_ωB97X-D3(BJ)": {"parts": [{"part": "CH3", "count": 1, "distances_Å": {"C–H": [1.097, 1.099, 1.108]}, "Hirshfeld_charge_e": 0.21, "Hirshfeld_spin": 0.09}, {"part": "C", "count": 1, "distances_Å": {"C–C": 1.493}, "Hirshfeld_charge_e": 0.2, "Hirshfeld_spin": 0.21}, {"part": "CH3", "count": 1, "distances_Å": {"C–C": 1.948, "C–H": [1.095, 1.095, 1.096]}, "Hirshfeld_charge_e": 0.37, "Hirshfeld_spin": 0.5}, {"part": "CH3", "count": 1, "distances_Å": {"C–C": 1.493, "C–H": [1.097, 1.099, 1.108]}, "Hirshfeld_charge_e": 0.21, "Hirshfeld_spin": 0.09}, {"part": "F", "count": 1, "distances_Å": {"C–F": 1.321}, "Hirshfeld_charge_e": 0.02, "Hirshfeld_spin": 0.11}], "zero_point_energy_eV": 3.259, "atoms_Å": "C 0.000 0.000 0.000; C 0.888 0.835 0.862; C -0.296 2.297 1.368; C 2.067 1.573 0.320; F 1.094 0.319 2.059; H -0.302 0.529 -0.913; H -0.873 -0.382 0.548; H 0.617 -0.874 -0.291; H 0.365 2.844 2.049; H -0.496 2.752 0.392; H -1.108 1.725 1.830; H 1.814 2.142 -0.584; H 2.541 2.215 1.076; H 2.800 0.788 0.046"}}], "run_times": ["search over shapes, conformers and spins, with the learned potential OrbMol-v2, 3 runs (10 to 14 atoms): 14 to 21 s each on 4 vCPUs (AMD EPYC).", "ωB97X-D3(BJ) relaxations of a neutral species, with its vibrations, and its single points in four functionals and with spin–orbit coupling, and its ions at that structure, its Hartree–Fock orbitals and its dipole in small fields, in PySCF, 7 runs (1 to 14 atoms): 6 to 494 s each on 4 vCPUs (AMD EPYC, Intel Xeon).", "CCSD(T) in a quadruple-zeta basis, in PySCF, 15 runs (10 to 14 atoms): 42 to 739 s each on 8 vCPUs (AMD EPYC, Intel Xeon).", "search over the ions' shapes, conformers and spins, with the learned potential OrbMol-v2, 5 runs (4 to 14 atoms): 24 to 215 s each on 4 vCPUs (AMD EPYC).", "ωB97X-D3(BJ) relaxations of a cation, with its vibrations, and its single points in four functionals and with spin–orbit coupling, in PySCF, 7 runs (1 to 14 atoms): 4 to 484 s each on 4 vCPUs (AMD EPYC).", "ωB97X-D3(BJ) relaxations of an anion, in PySCF (14 atoms): 231 s on 4 vCPUs (AMD EPYC).", "ωB97X-D3(BJ) relaxations of an anion, with its vibrations, and its single points in four functionals and with spin–orbit coupling, in PySCF, 6 runs (1 to 13 atoms): 4 to 445 s each on 4 vCPUs (AMD EPYC).", "CCSD(T) in a quadruple-zeta basis, in PySCF, 9 runs (1 to 4 atoms): 4 to 14 s each on 4 vCPUs (AMD EPYC)."]}